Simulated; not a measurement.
{"material": "ZrW₂ on ZnO(10-10)", "family": "contacts to zinc oxide and gallium oxide", "design": {"semiconductor": "ZnO", "face": "(10-10)", "contact": "ZrW2"}, "name": "ZrW₂ on ZnO(10-10)", "semiconductor": "ZnO", "semiconductor_face": "(10-10)", "contact": "ZrW2", "contact_structure": "relaxed from COD 1540828", "contact_space_group": "Fd-3m", "spin": "none, so any magnetic order is left out", "terminating_element": null, "segregated_element": null, "method": "Periodic cells of alternating semiconductor and contact, each with two interfaces and its own orientation of the contact, which takes the strain. The learned potential PET-MAD chose each cell's endings and arrangement. Our DFT code then relaxed all but the semiconductor's middle in r²SCAN (PAW, 480 eV). A barrier joins r²SCAN's Fermi level to the bulk's HSE06 band edges through the electrostatic potential in that middle, with spin–orbit coupling in the valence edge. It and the interface energy are means of the cell's two interfaces. The interface energy is against the bulk semiconductor and the strained contact, whose strain energy is the learned potential's, at the chemical potentials given, which are in the middle of any range that is left free, and against the pure element for any added atoms. That with no reservoir has each cell at the potentials that favour it least, of those that the two crystals allow. A relaxation has settled once its forces are under 0.12 eV/Å and the next step promises under 0.03 eV, or once they are under 0.35 eV/Å and two steps have gained under 0.03 eV.", "check_against_measurements": {"summary": "This method failed its comparison with measurements on such contacts. Against published electron barriers of 28 contacts on ZnO and β-Ga₂O₃, it was 0.57 eV off (root mean square), and 0.28 eV too low on average. The difference between two contacts was 0.75 eV off, which is worse than the 0.25 eV of predicting none, as it makes barriers vary with the metal far more than measured ones do. Compounds and interface energies are unchecked. That comparison came before the search was made to favour stoichiometric faces, and a rerun of most of its cases was still worse than predicting none. The calculated gaps of ZnO and β-Ga₂O₃ are only 2.50 and 4.19 eV, against a measured 3.35 (as quoted in Allen's thesis, University of Canterbury, 2008) and 4.88 (as quoted by Mock et al., Physical Review B 96, 245205, 2017), so hole barriers are probably too low. So these values are this method's, and aren't known to be a real contact's.", "properties": {}}, "notes": ["every interface is clean and at 0 K; the search lets the outer 3 to 4 Å of each crystal mix, which for a reactive metal can take up most or all of the contact, as that may be only 11 Å thick", "the search is short and can miss the lowest arrangement, and the barriers have no image lowering or band bending", "the k-mesh is shifted to leave out the zone's centre, so states at a band's very edge aren't sampled; a negative barrier means that the Fermi level lies in the band, and its size is rough", "VASP supplied the band edges' small steps from the k-mesh to the true extrema, and the spin–orbit shift", "in choosing the cells, any more or less O than a stoichiometric face has was priced at whichever end of the semiconductor's range of chemical potentials favours it least"], "caution": "Some of these results are doubtful; see the notes after them.", "electron_barrier_eV": -0.09, "hole_barrier_eV": 2.59, "hse06_band_gap_eV": 2.5, "interface_energy_J_per_m2": -1.94, "interface_energy_with_no_reservoir_J_per_m2": -0.52, "values_are": "means over the cells", "cells_without_a_result": 0, "barrier_standard_error_eV": 0.27, "barrier_standard_error_is": "from the 0.27 eV by which such a contact's cells usually scatter", "chemical_potentials_against_the_elements_eV": {"Zn": -1.64, "O": -1.64, "Zr": -0.21, "W": -0.1}, "cells": [{"contact_face": "(111)", "contact_strains_percent": [4.0, -3.1], "area_angstrom2": 50.8, "formula": "O50W26Zn45Zr17", "electron_barrier_eV": -0.09, "hole_barrier_eV": 2.59, "interface_energy_J_per_m2": -1.94, "rough_electron_barriers_at_the_semiconductors_upper_and_lower_faces_from_the_field_in_its_middle_eV": [-0.27, 0.09], "k_mesh": [6, 4, 1], "largest_force_eV_per_angstrom": 0.073, "relaxation_settled": true, "thickest_mixed_layer_angstrom": 2.2, "contact_atoms": 43, "contact_atoms_over_3.6_angstrom_from_the_semiconductors": 21, "structure_from_the_learned_potential": {"lattice_angstrom": [[0.0, 5.226, 0.0], [-9.716, 0.0, 0.0], [-4.499, 0.347, 37.995]], "species": ["W", "W", "W", "W", "W", "W", "Zr", "Zr", "W", "W", "Zr", "Zr", "O", "O", "O", "O", "Zn", "O", "Zn", "O", "Zn", "Zn", "O", "Zn", "Zn", "O", "Zn", "O", "O", "Zn", "O", "O", "Zn", "O", "Zn", "Zn", "Zn", "O", "Zn", "O", "Zn", "O", "Zn", "O", "Zn", "O", "Zn", "O", "Zn", "O", "Zn", "O", "Zn", "O", "Zn", "O", "Zn", "O", "Zn", "O", "Zn", "O", "Zn", "O", "Zn", "O", "Zn", "O", "Zn", "O", "Zn", "O", "Zn", "O", "Zn", "O", "Zn", "O", "Zn", "O", "Zn", "O", "Zn", "O", "Zn", "Zn", "Zn", "O", "O", "O", "O", "O", "Zn", "Zn", "O", "Zn", "Zn", "Zr", "Zn", "O", "Zn", "O", "Zn", "O", "O", "O", "O", "O", "Zr", "Zr", "W", "W", "Zr", "Zr", "W", "W", "W", "W", "W", "W", "Zr", "Zr", "W", "W", "Zr", "Zr", "W", "W", "W", "W", "W", "W", "Zr", "Zr", "W", "W", "Zr", "Zr"], "cartesian_positions_angstrom": [[-3.448, 3.093, -14.642], [-1.038, 4.388, -14.641], [-1.016, 1.789, -14.577], [-8.27, 0.427, -14.553], [-5.846, 4.384, -14.524], [-5.84, 1.772, -14.406], [-3.407, 0.412, -12.947], [-8.261, 3.047, -12.862], [-0.121, 0.478, -12.432], [-4.973, 3.068, -12.16], [-1.705, 3.091, -11.927], [-6.761, 0.416, -11.577], [-3.456, 1.954, -11.565], [-9.521, 4.005, -11.466], [-6.759, 3.596, -11.317], [-8.478, 1.458, -11.324], [-4.407, 4.843, -10.125], [-1.703, 3.322, -9.829], [-1.401, 0.061, -9.764], [-6.192, 0.683, -9.57], [-5.876, 2.69, -9.382], [-3.431, 2.601, -9.187], [-3.183, 0.644, -9.086], [-0.323, 2.117, -9.061], [-6.482, 5.248, -7.629], [-6.487, 3.248, -7.623], [-9.71, 5.234, -7.572], [-9.687, 3.239, -7.512], [-3.253, 3.232, -7.305], [-3.239, 5.199, -7.239], [-8.075, 0.61, -6.633], [-4.945, 0.631, -6.541], [-8.061, 2.607, -6.588], [-1.56, 0.626, -6.476], [-4.928, 2.607, -6.497], [-1.589, 2.608, -6.475], [-4.871, 0.008, -4.652], [-4.869, 3.256, -4.662], [-1.612, -0.003, -4.616], [-1.613, 3.254, -4.642], [-8.092, 0.014, -4.705], [-8.091, 3.243, -4.727], [-6.478, 2.62, -3.74], [-6.478, 0.64, -3.74], [-3.239, 2.62, -3.74], [-3.239, 0.64, -3.74], [0.0, 2.62, -3.74], [0.0, 0.64, -3.74], [-3.239, 0.008, -1.87], [-3.239, 3.253, -1.87], [0.0, 0.008, -1.87], [0.0, 3.253, -1.87], [-6.478, 0.008, -1.87], [-6.478, 3.253, -1.87], [-4.858, 2.62, -0.935], [-4.858, 0.64, -0.935], [-1.619, 2.62, -0.935], [-1.619, 0.64, -0.935], [-8.097, 2.62, -0.935], [-8.097, 0.64, -0.935], [-1.619, 0.008, 0.935], [-1.619, 3.253, 0.935], [-8.097, 0.008, 0.935], [-8.097, 3.253, 0.935], [-4.858, 0.008, 0.935], [-4.858, 3.253, 0.935], [-3.239, 2.62, 1.87], [-3.239, 0.64, 1.87], [0.0, 2.62, 1.87], [0.0, 0.64, 1.87], [-6.478, 2.62, 1.87], [-6.478, 0.64, 1.87], [0.0, 0.008, 3.74], [0.0, 3.253, 3.74], [-6.478, 0.008, 3.74], [-6.478, 3.253, 3.74], [-3.239, 0.008, 3.74], [-3.239, 3.253, 3.74], [-1.625, 2.633, 4.652], [-1.62, 0.654, 4.66], [-8.093, 2.61, 4.637], [-8.087, 0.63, 4.673], [-4.862, 2.635, 4.7], [-4.86, 0.644, 4.691], [-7.936, 5.186, 6.479], [-1.708, 5.241, 6.479], [-4.868, 5.252, 6.548], [-8.079, 3.206, 6.523], [-1.645, 3.263, 6.544], [-4.918, 3.261, 6.608], [-9.666, 0.572, 7.335], [-3.284, 0.729, 7.46], [-9.698, 2.656, 7.46], [-3.296, 2.729, 7.543], [-6.422, 0.641, 7.58], [-6.506, 2.637, 7.684], [-6.552, 4.718, 9.233], [-9.626, 5.179, 9.258], [-2.674, 0.288, 9.278], [-2.979, 3.506, 9.409], [-1.25, 2.409, 9.561], [-8.006, 0.926, 9.799], [-8.153, 2.911, 9.961], [-3.273, 0.299, 11.268], [-6.18, 5.052, 11.297], [-5.151, 2.503, 11.34], [-0.341, 5.201, 11.352], [-1.553, 2.553, 11.542], [-3.398, 3.468, 11.595], [-8.053, 0.702, 11.945], [-9.608, 3.417, 12.403], [-4.885, 0.836, 12.513], [-6.404, 3.426, 12.89], [-1.633, 0.851, 12.894], [-8.857, 2.101, 14.575], [-3.992, 4.708, 14.602], [-8.826, 4.712, 14.622], [-3.95, 2.121, 14.628], [-1.551, 3.463, 14.634], [-6.433, 0.829, 14.652], [-1.534, 0.82, 16.247], [-6.391, 3.427, 16.249], [-8.013, 0.821, 16.804], [-3.143, 3.431, 16.809], [-9.626, 3.429, 17.368], [-4.754, 0.815, 17.37], [-7.178, 2.122, 19.011], [-2.31, 4.733, 19.033], [-7.176, 4.738, 19.011], [-2.304, 2.119, 19.045], [-9.607, 0.818, 19.038], [-4.734, 3.43, 19.02], [-9.593, 3.43, 20.697], [-4.72, 0.819, 20.674], [-6.338, 3.426, 21.198], [-1.467, 0.825, 21.266], [-7.972, 0.829, 21.78], [-3.078, 3.419, 21.81]]}, "structure_relaxed_in_r2scan": {"lattice_angstrom": [[0.0, 5.226, 0.0], [-9.716, 0.0, 0.0], [-4.535, 0.315, 38.001]], "species": ["W", "W", "W", "W", "W", "W", "Zr", "Zr", "W", "W", "Zr", "Zr", "O", "O", "O", "O", "Zn", "O", "Zn", "O", "Zn", "Zn", "O", "Zn", "Zn", "O", "Zn", "O", "O", "Zn", "O", "O", "Zn", "O", "Zn", "Zn", "Zn", "O", "Zn", "O", "Zn", "O", "Zn", "O", "Zn", "O", "Zn", "O", "Zn", "O", "Zn", "O", "Zn", "O", "Zn", "O", "Zn", "O", "Zn", "O", "Zn", "O", "Zn", "O", "Zn", "O", "Zn", "O", "Zn", "O", "Zn", "O", "Zn", "O", "Zn", "O", "Zn", "O", "Zn", "O", "Zn", "O", "Zn", "O", "Zn", "Zn", "Zn", "O", "O", "O", "O", "O", "Zn", "Zn", "O", "Zn", "Zn", "Zr", "Zn", "O", "Zn", "O", "Zn", "O", "O", "O", "O", "O", "Zr", "Zr", "W", "W", "Zr", "Zr", "W", "W", "W", "W", "W", "W", "Zr", "Zr", "W", "W", "Zr", "Zr", "W", "W", "W", "W", "W", "W", "Zr", "Zr", "W", "W", "Zr", "Zr"], "cartesian_positions_angstrom": [[-3.414, 3.119, -14.631], [-1.005, 4.414, -14.63], [-0.98, 1.807, -14.578], [-8.241, 0.456, -14.591], [-5.84, 4.429, -14.541], [-5.815, 1.816, -14.443], [-3.404, 0.443, -12.949], [-8.282, 3.088, -12.852], [-0.155, 0.479, -12.444], [-4.974, 3.093, -12.203], [-1.714, 3.132, -11.906], [-6.739, 0.455, -11.556], [-3.466, 1.986, -11.581], [-9.517, 4.014, -11.421], [-6.753, 3.641, -11.373], [-8.471, 1.474, -11.372], [-4.35, 4.807, -10.167], [-1.731, 3.328, -9.816], [-1.389, 0.062, -9.795], [-6.231, 0.681, -9.568], [-5.874, 2.692, -9.4], [-3.453, 2.59, -9.161], [-3.173, 0.65, -9.092], [-0.349, 2.132, -9.052], [-6.479, 5.252, -7.657], [-6.49, 3.252, -7.612], [-9.713, 5.263, -7.609], [-9.691, 3.271, -7.503], [-3.243, 3.243, -7.27], [-3.233, 5.208, -7.261], [-8.077, 0.616, -6.638], [-4.948, 0.637, -6.539], [-8.067, 2.614, -6.598], [-1.556, 0.64, -6.469], [-4.93, 2.617, -6.508], [-1.578, 2.618, -6.475], [-4.872, 0.01, -4.668], [-4.871, 3.258, -4.653], [-1.609, -0.002, -4.631], [-1.612, 3.257, -4.626], [-8.095, 0.015, -4.728], [-8.092, 3.245, -4.716], [-6.478, 2.62, -3.74], [-6.478, 0.64, -3.74], [-3.239, 2.62, -3.74], [-3.239, 0.64, -3.74], [0.0, 2.62, -3.74], [0.0, 0.64, -3.74], [-3.239, 0.008, -1.87], [-3.239, 3.253, -1.87], [0.0, 0.008, -1.87], [0.0, 3.253, -1.87], [-6.478, 0.008, -1.87], [-6.478, 3.253, -1.87], [-4.858, 2.62, -0.935], [-4.858, 0.64, -0.935], [-1.619, 2.62, -0.935], [-1.619, 0.64, -0.935], [-8.097, 2.62, -0.935], [-8.097, 0.64, -0.935], [-1.619, 0.008, 0.935], [-1.619, 3.253, 0.935], [-8.097, 0.008, 0.935], [-8.097, 3.253, 0.935], [-4.858, 0.008, 0.935], [-4.858, 3.253, 0.935], [-3.239, 2.62, 1.87], [-3.239, 0.64, 1.87], [0.0, 2.62, 1.87], [0.0, 0.64, 1.87], [-6.478, 2.62, 1.87], [-6.478, 0.64, 1.87], [0.0, 0.008, 3.74], [0.0, 3.253, 3.74], [-6.478, 0.008, 3.74], [-6.478, 3.253, 3.74], [-3.239, 0.008, 3.74], [-3.239, 3.253, 3.74], [-1.622, 2.639, 4.671], [-1.62, 0.659, 4.652], [-8.092, 2.606, 4.648], [-8.088, 0.627, 4.666], [-4.865, 2.638, 4.72], [-4.861, 0.651, 4.679], [-7.949, 5.191, 6.49], [-1.694, 5.265, 6.489], [-4.886, 5.27, 6.554], [-8.088, 3.209, 6.509], [-1.638, 3.28, 6.542], [-4.915, 3.277, 6.614], [-9.662, 0.566, 7.331], [-3.29, 0.753, 7.436], [-9.69, 2.645, 7.482], [-3.285, 2.753, 7.561], [-6.437, 0.673, 7.574], [-6.52, 2.663, 7.696], [-6.589, 4.714, 9.237], [-9.651, 5.132, 9.279], [-2.73, 0.318, 9.278], [-2.911, 3.561, 9.407], [-1.289, 2.356, 9.543], [-8.019, 0.892, 9.826], [-8.189, 2.863, 9.951], [-3.226, 0.315, 11.3], [-6.168, 5.056, 11.307], [-5.091, 2.547, 11.333], [-0.36, 5.212, 11.338], [-1.502, 2.509, 11.508], [-3.325, 3.479, 11.647], [-8.039, 0.681, 11.983], [-9.599, 3.47, 12.457], [-4.86, 0.867, 12.474], [-6.384, 3.43, 12.88], [-1.612, 0.843, 12.896], [-8.827, 2.112, 14.605], [-3.996, 4.712, 14.616], [-8.829, 4.725, 14.647], [-3.948, 2.122, 14.618], [-1.569, 3.454, 14.649], [-6.409, 0.821, 14.652], [-1.525, 0.815, 16.267], [-6.382, 3.424, 16.269], [-8.01, 0.822, 16.838], [-3.127, 3.425, 16.842], [-9.615, 3.424, 17.384], [-4.746, 0.816, 17.393], [-7.172, 2.122, 19.02], [-2.305, 4.734, 19.034], [-7.17, 4.734, 19.018], [-2.302, 2.122, 19.042], [-9.598, 0.812, 19.035], [-4.736, 3.432, 19.026], [-9.589, 3.429, 20.689], [-4.713, 0.822, 20.664], [-6.344, 3.417, 21.194], [-1.48, 0.824, 21.244], [-7.97, 0.82, 21.776], [-3.071, 3.423, 21.785]]}}], "notes_on_the_results": {"notes": ["in cell 1 one or more of the contact's atoms have at least four O neighbours, as in their oxide, which the mixed layer's thickness can miss; the barrier is that of this reacted interface", "in cell 1 the two interfaces together hold much more O than the semiconductor's formula gives, as the search could add and remove atoms; a real contact with less O to draw on could have another barrier", "at electron barriers under 0.37 eV the Fermi level is inside r²SCAN's own conduction band, whose electrons may hold the barrier up", "in its cell the two crystals have mixed, so the interface isn't abrupt: the barrier there is that of the mixed layer found, and not of the contact's own crystal and face, and the interface energy includes the heat of that reaction, as far as this thin cell and short search let it go", "the search could add or remove atoms at the chemical potentials given, as if from a reservoir, and the interface energy includes what that gained; had the two crystals been their only source, with pure elements left over, the same cells would give −0.52 J/m², or less if those elements reacted in turn"]}, "run_times": ["structure search with the learned potential PET-MAD (138 atoms): 692 s on 16 vCPUs (AMD EPYC).", "r²SCAN relaxation in our DFT code (138 atoms): 553 s on 16 vCPUs (Intel Xeon).", "r²SCAN single point in our DFT code (138 atoms): 709 s on 16 vCPUs (AMD EPYC)."]}